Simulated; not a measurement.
{"formula": "C18H6Mg3O12", "space_group": "R-3", "property": "infrared spectrum", "method": {"name": "r²SCAN+rVV10, from the harmonic vibrations at Γ and the Born charges, with the response to a field in r²SCAN", "program": "dft", "known_error": "In our tests of r²SCAN on 200 measured infrared and Raman lines of 41 crystals, half of the frequencies were within 1.6% and nine in ten within 7%, soft ones worst, but no intensity was compared with a measurement."}, "notes": ["By symmetry, the optical modes are 19Ag + 19Eg, seen in Raman spectra alone; and 19Au + 19Eu, seen in infrared spectra alone.", "Only a few kinds of bond are examined in naming a mode's motion, so it may also stretch others.", "The lines are at their harmonic, transverse frequencies. Stability away from Γ wasn't calculated. Intensities are areas, averaged over directions and for a mole of the formula as it's written. A relative one has the largest as 100, and is null where symmetry forbids the line. Brackets give the direction of the field that is absorbed. Only the main shares of the kinetic energy are given.", "Harmonic stretches of bonds to H lie several per cent above the real ones.", "The remaining notes are on the crystal's structure and ground state.", "The gap in r²SCAN+rVV10 is typically 20 to 30% too narrow, by our tests."], "structure": {"cell": {"a": 8.488, "c": 17.841}, "sites": [["Mg", "3a", 0, 0, 0], ["Mg", "6c", 0, 0, 0.1619], ["H", "18f", 0.0038, 0.2934, 0.41], ["C", "18f", 0.0017, 0.1649, 0.4059], ["C", "18f", 0.0022, 0.1653, 0.5938], ["C", "18f", 0.0021, 0.3294, 0.9123], ["O", "18f", 0.0024, 0.2, 0.2197], ["O", "18f", 0.0034, 0.1815, 0.9233]], "relaxed_in": "r²SCAN+rVV10", "starting_structure": "a measured one from the Crystallography Open Database"}, "values": {"infrared_active_lines": 38, "strongest_line_cm-1": 1379, "its_intensity_km_per_mol": 5685, "total_intensity_km_per_mol": 18675, "highest_polar_longitudinal_frequency_cm-1": 3166, "lines": [{"frequency_cm-1": 102, "symmetry": "Eg", "relative_intensity": null, "raman_active": true, "kinetic_energy": "O 51%, C 47%", "motion": "shifts C₉H₃O₆ groups"}, {"frequency_cm-1": 115, "symmetry": "Au (∥ c)", "relative_intensity": 0, "raman_active": false, "kinetic_energy": "C 48%, O 42%", "motion": "bends C₉H₃O₆ groups"}, {"frequency_cm-1": 121, "symmetry": "Eu (⊥ c)", "relative_intensity": 1, "raman_active": false, "kinetic_energy": "O 82%"}, {"frequency_cm-1": 133, "symmetry": "Ag", "relative_intensity": null, "raman_active": true, "kinetic_energy": "O 84%", "motion": "bends C₉H₃O₆ groups"}, {"frequency_cm-1": 155, "symmetry": "Eg", "relative_intensity": null, "raman_active": true, "kinetic_energy": "O 66%, C 28%", "motion": "turns C₉H₃O₆ groups"}, {"frequency_cm-1": 166, "symmetry": "Ag", "relative_intensity": null, "raman_active": true, "kinetic_energy": "C 56%, O 39%"}, {"frequency_cm-1": 184, "symmetry": "Eu (⊥ c)", "relative_intensity": 0, "raman_active": false, "kinetic_energy": "O 70%, C 23%", "motion": "bends C₉H₃O₆ groups"}, {"frequency_cm-1": 191, "symmetry": "Au (∥ c)", "relative_intensity": 1, "raman_active": false, "kinetic_energy": "O 79%, C 18%", "motion": "turns C₉H₃O₆ groups"}, {"frequency_cm-1": 192, "symmetry": "Ag", "relative_intensity": null, "raman_active": true, "kinetic_energy": "O 64%, C 35%", "motion": "bends C₉H₃O₆ groups"}, {"frequency_cm-1": 194, "symmetry": "Eg", "relative_intensity": null, "raman_active": true, "kinetic_energy": "O 80%, C 17%", "motion": "bends C₉H₃O₆ groups"}, {"frequency_cm-1": 205, "symmetry": "Eg", "relative_intensity": null, "raman_active": true, "kinetic_energy": "C 47%, O 46%", "motion": "bends C₉H₃O₆ groups"}, {"frequency_cm-1": 219, "symmetry": "Au (∥ c)", "relative_intensity": 0, "raman_active": false, "kinetic_energy": "O 89%", "motion": "bends C₉H₃O₆ groups"}, {"frequency_cm-1": 220, "symmetry": "Eu (⊥ c)", "relative_intensity": 0, "raman_active": false, "kinetic_energy": "O 45%, C 38%", "motion": "bends C₉H₃O₆ groups"}, {"frequency_cm-1": 253, "symmetry": "Eu (⊥ c)", "relative_intensity": 0, "raman_active": false, "kinetic_energy": "C 40%, O 28%, Mg 26%", "motion": "bends C₉H₃O₆ groups"}, {"frequency_cm-1": 256, "symmetry": "Eg", "relative_intensity": null, "raman_active": true, "kinetic_energy": "O 65%, C 28%", "motion": "bends C₉H₃O₆ groups"}, {"frequency_cm-1": 264, "symmetry": "Ag", "relative_intensity": null, "raman_active": true, "kinetic_energy": "O 53%, Mg 24%, C 22%"}, {"frequency_cm-1": 295, "symmetry": "Eu (⊥ c)", "relative_intensity": 0, "raman_active": false, "kinetic_energy": "Mg 50%, O 40%", "motion": "stretches Mg–O"}, {"frequency_cm-1": 301, "symmetry": "Eg", "relative_intensity": null, "raman_active": true, "kinetic_energy": "Mg 69%, O 16%"}, {"frequency_cm-1": 303, "symmetry": "Au (∥ c)", "relative_intensity": 4, "raman_active": false, "kinetic_energy": "O 43%, Mg 33%, C 22%", "motion": "bends C₉H₃O₆ groups"}, {"frequency_cm-1": 314, "symmetry": "Ag", "relative_intensity": null, "raman_active": true, "kinetic_energy": "O 60%, Mg 21%, C 18%", "motion": "bends C₉H₃O₆ groups"}, {"frequency_cm-1": 332, "symmetry": "Eu (⊥ c)", "relative_intensity": 40, "raman_active": false, "kinetic_energy": "Mg 70%, O 21%", "motion": "stretches Mg–O"}, {"frequency_cm-1": 348, "symmetry": "Au (∥ c)", "relative_intensity": 0, "raman_active": false, "kinetic_energy": "O 50%, C 40%", "motion": "bends C₉H₃O₆ groups"}, {"frequency_cm-1": 360, "symmetry": "Ag", "relative_intensity": null, "raman_active": true, "kinetic_energy": "O 34%, Mg 32%, C 31%", "motion": "stretches Mg–O"}, {"frequency_cm-1": 383, "symmetry": "Au (∥ c)", "relative_intensity": 9, "raman_active": false, "kinetic_energy": "O 44%, Mg 34%, C 20%", "motion": "stretches Mg–O"}, {"frequency_cm-1": 385, "symmetry": "Ag", "relative_intensity": null, "raman_active": true, "kinetic_energy": "O 62%, C 26%", "motion": "bends C₉H₃O₆ groups"}, {"frequency_cm-1": 410, "symmetry": "Eu (⊥ c)", "relative_intensity": 0, "raman_active": false, "kinetic_energy": "O 49%, C 40%", "motion": "bends C₉H₃O₆ groups"}, {"frequency_cm-1": 421, "symmetry": "Eg", "relative_intensity": null, "raman_active": true, "kinetic_energy": "O 51%, C 33%", "motion": "bends C₉H₃O₆ groups"}, {"frequency_cm-1": 440, "symmetry": "Au (∥ c)", "relative_intensity": 0, "raman_active": false, "kinetic_energy": "Mg 89%", "motion": "stretches Mg–O"}, {"frequency_cm-1": 469, "symmetry": "Eg", "relative_intensity": null, "raman_active": true, "kinetic_energy": "C 70%, O 18%", "motion": "bends C₉H₃O₆ groups"}, {"frequency_cm-1": 470, "symmetry": "Eu (⊥ c)", "relative_intensity": 6, "raman_active": false, "kinetic_energy": "C 70%, O 18%", "motion": "bends C₉H₃O₆ groups"}, {"frequency_cm-1": 570, "symmetry": "Eg", "relative_intensity": null, "raman_active": true, "kinetic_energy": "C 51%, O 44%", "motion": "bends C₉H₃O₆ groups"}, {"frequency_cm-1": 574, "symmetry": "Eu (⊥ c)", "relative_intensity": 8, "raman_active": false, "kinetic_energy": "C 48%, O 45%", "motion": "bends C₉H₃O₆ groups"}, {"frequency_cm-1": 627, "symmetry": "Ag", "relative_intensity": null, "raman_active": true, "kinetic_energy": "C 55%, O 36%", "motion": "bends C₉H₃O₆ groups"}, {"frequency_cm-1": 630, "symmetry": "Au (∥ c)", "relative_intensity": 0, "raman_active": false, "kinetic_energy": "C 54%, O 37%", "motion": "bends C₉H₃O₆ groups"}, {"frequency_cm-1": 702, "symmetry": "Ag", "relative_intensity": null, "raman_active": true, "kinetic_energy": "C 69%, H 22%", "motion": "bends C₉H₃O₆ groups"}, {"frequency_cm-1": 710, "symmetry": "Au (∥ c)", "relative_intensity": 0, "raman_active": false, "kinetic_energy": "C 72%, H 22%", "motion": "bends C₉H₃O₆ groups"}, {"frequency_cm-1": 715, "symmetry": "Eu (⊥ c)", "relative_intensity": 8, "raman_active": false, "kinetic_energy": "C 59%, O 39%", "motion": "bends C₉H₃O₆ groups"}, {"frequency_cm-1": 722, "symmetry": "Eg", "relative_intensity": null, "raman_active": true, "kinetic_energy": "C 59%, O 39%", "motion": "bends C₉H₃O₆ groups"}, {"frequency_cm-1": 770, "symmetry": "Au (∥ c)", "relative_intensity": 8, "raman_active": false, "kinetic_energy": "C 69%, H 19%", "motion": "bends C₉H₃O₆ groups"}, {"frequency_cm-1": 789, "symmetry": "Ag", "relative_intensity": null, "raman_active": true, "kinetic_energy": "C 68%, O 17%, H 16%", "motion": "bends C₉H₃O₆ groups"}, {"frequency_cm-1": 814, "symmetry": "Eg", "relative_intensity": null, "raman_active": true, "kinetic_energy": "C 84%", "motion": "bends C₉H₃O₆ groups"}, {"frequency_cm-1": 815, "symmetry": "Eu (⊥ c)", "relative_intensity": 2, "raman_active": false, "kinetic_energy": "C 86%", "motion": "bends C₉H₃O₆ groups"}, {"frequency_cm-1": 824, "symmetry": "Au (∥ c)", "relative_intensity": 0, "raman_active": false, "kinetic_energy": "O 55%, C 43%", "motion": "bends C₉H₃O₆ groups"}, {"frequency_cm-1": 825, "symmetry": "Ag", "relative_intensity": null, "raman_active": true, "kinetic_energy": "O 52%, C 46%", "motion": "bends C₉H₃O₆ groups"}, {"frequency_cm-1": 960, "symmetry": "Eu (⊥ c)", "relative_intensity": 0, "raman_active": false, "kinetic_energy": "C 58%, O 35%", "motion": "stretches C–C"}, {"frequency_cm-1": 961, "symmetry": "Eg", "relative_intensity": null, "raman_active": true, "kinetic_energy": "C 57%, O 36%", "motion": "stretches C–C"}, {"frequency_cm-1": 971, "symmetry": "Ag", "relative_intensity": null, "raman_active": true, "kinetic_energy": "H 59%, C 40%", "motion": "bends C₉H₃O₆ groups"}, {"frequency_cm-1": 977, "symmetry": "Au (∥ c)", "relative_intensity": 0, "raman_active": false, "kinetic_energy": "H 57%, C 42%", "motion": "bends C₉H₃O₆ groups"}, {"frequency_cm-1": 997, "symmetry": "Eu (⊥ c)", "relative_intensity": 0, "raman_active": false, "kinetic_energy": "H 71%, C 28%", "motion": "bends C₉H₃O₆ groups"}, {"frequency_cm-1": 998, "symmetry": "Eg", "relative_intensity": null, "raman_active": true, "kinetic_energy": "H 70%, C 29%", "motion": "bends C₉H₃O₆ groups"}, {"frequency_cm-1": 1012, "symmetry": "Ag", "relative_intensity": null, "raman_active": true, "kinetic_energy": "C 91%", "motion": "stretches C–C"}, {"frequency_cm-1": 1012, "symmetry": "Au (∥ c)", "relative_intensity": 0, "raman_active": false, "kinetic_energy": "C 90%", "motion": "stretches C–C"}, {"frequency_cm-1": 1138, "symmetry": "Eu (⊥ c)", "relative_intensity": 3, "raman_active": false, "kinetic_energy": "H 66%, C 28%", "motion": "bends C₉H₃O₆ groups"}, {"frequency_cm-1": 1139, "symmetry": "Eg", "relative_intensity": null, "raman_active": true, "kinetic_energy": "H 66%, C 28%", "motion": "bends C₉H₃O₆ groups"}, {"frequency_cm-1": 1244, "symmetry": "Au (∥ c)", "relative_intensity": 0, "raman_active": false, "kinetic_energy": "C 74%, O 26%", "motion": "stretches C–C"}, {"frequency_cm-1": 1248, "symmetry": "Ag", "relative_intensity": null, "raman_active": true, "kinetic_energy": "C 76%, O 24%", "motion": "stretches C–C"}, {"frequency_cm-1": 1272, "symmetry": "Ag", "relative_intensity": null, "raman_active": true, "kinetic_energy": "H 79%, C 20%", "motion": "bends C₉H₃O₆ groups"}, {"frequency_cm-1": 1272, "symmetry": "Au (∥ c)", "relative_intensity": 0, "raman_active": false, "kinetic_energy": "H 80%, C 20%", "motion": "bends C₉H₃O₆ groups"}, {"frequency_cm-1": 1372, "symmetry": "Eg", "relative_intensity": null, "raman_active": true, "kinetic_energy": "C 60%, O 36%", "motion": "stretches C–O"}, {"frequency_cm-1": 1379, "symmetry": "Eu (⊥ c)", "relative_intensity": 100, "raman_active": false, "kinetic_energy": "C 59%, O 37%", "motion": "stretches C–O"}, {"frequency_cm-1": 1381, "symmetry": "Ag", "relative_intensity": null, "raman_active": true, "kinetic_energy": "C 96%", "motion": "stretches C–C antisymmetrically"}, {"frequency_cm-1": 1386, "symmetry": "Au (∥ c)", "relative_intensity": 0, "raman_active": false, "kinetic_energy": "C 96%", "motion": "stretches C–C antisymmetrically"}, {"frequency_cm-1": 1447, "symmetry": "Au (∥ c)", "relative_intensity": 0, "raman_active": false, "kinetic_energy": "C 69%, O 31%", "motion": "stretches C–O"}, {"frequency_cm-1": 1456, "symmetry": "Eu (⊥ c)", "relative_intensity": 19, "raman_active": false, "kinetic_energy": "C 79%, H 16%", "motion": "stretches C–C"}, {"frequency_cm-1": 1456, "symmetry": "Eg", "relative_intensity": null, "raman_active": true, "kinetic_energy": "C 80%, H 17%", "motion": "stretches C–C"}, {"frequency_cm-1": 1476, "symmetry": "Ag", "relative_intensity": null, "raman_active": true, "kinetic_energy": "C 67%, O 33%", "motion": "stretches C–O symmetrically"}, {"frequency_cm-1": 1602, "symmetry": "Eg", "relative_intensity": null, "raman_active": true, "kinetic_energy": "C 76%, O 20%", "motion": "stretches C–O antisymmetrically"}, {"frequency_cm-1": 1609, "symmetry": "Eu (⊥ c)", "relative_intensity": 27, "raman_active": false, "kinetic_energy": "C 79%"}, {"frequency_cm-1": 1632, "symmetry": "Eg", "relative_intensity": null, "raman_active": true, "kinetic_energy": "C 85%", "motion": "stretches C–C antisymmetrically"}, {"frequency_cm-1": 1635, "symmetry": "Eu (⊥ c)", "relative_intensity": 75, "raman_active": false, "kinetic_energy": "C 81%, O 16%", "motion": "stretches C–O antisymmetrically"}, {"frequency_cm-1": 1658, "symmetry": "Ag", "relative_intensity": null, "raman_active": true, "kinetic_energy": "C 67%, O 32%", "motion": "stretches C–O antisymmetrically"}, {"frequency_cm-1": 1696, "symmetry": "Au (∥ c)", "relative_intensity": 10, "raman_active": false, "kinetic_energy": "C 66%, O 33%", "motion": "stretches C–O antisymmetrically"}, {"frequency_cm-1": 3165, "symmetry": "Ag", "relative_intensity": null, "raman_active": true, "kinetic_energy": "H 92%", "motion": "stretches C–H"}, {"frequency_cm-1": 3165, "symmetry": "Au (∥ c)", "relative_intensity": 0, "raman_active": false, "kinetic_energy": "H 92%", "motion": "stretches C–H"}, {"frequency_cm-1": 3166, "symmetry": "Eu (⊥ c)", "relative_intensity": 2, "raman_active": false, "kinetic_energy": "H 92%", "motion": "stretches C–H"}, {"frequency_cm-1": 3166, "symmetry": "Eg", "relative_intensity": null, "raman_active": true, "kinetic_energy": "H 92%", "motion": "stretches C–H"}]}, "ground_state": {"method": "r²SCAN+rVV10", "program": "dft", "energy_above_hull_meV_per_atom": 174, "magnetic_order": "none"}, "notes_on_the_results": {"notes": ["The Born charges, as means over directions and each element's atoms, are 2.65 for Mg, 0.18 for H, 0.56 for C and −1.59 for O. A line's dipole needn't follow from the mean Born charges, since their principal values run from −0.81 to 3.05 for C and from −2.94 to −0.70 for O.", "The remaining notes are on the crystal's structure and ground state.", "The crystal's relaxation began in space group P-1 with 39 atoms in the primitive cell, and ended within 0.03 Å of the higher symmetry of space group R-3."]}, "run_times": {"this_property": ["r²SCAN+rVV10 finite-difference Γ-point phonons with their ground state (39 atoms, 3×3×3 k-mesh): 14 min on 16 vCPUs (Intel Xeon).", "r²SCAN DFPT permittivity and Born charges with their ground state (39 atoms, 3×3×3 k-mesh, further k-points of its own for the field's response): 17 s on 16 vCPUs (AMD EPYC).", "Together these used 3.9 vCPU-hours."]}}